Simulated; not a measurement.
{"formula": "PdAu2Bi", "space_group": "F-43m", "property": "relaxed structure and formation energy", "method": {"name": "r²SCAN", "program": "dft", "known_error": "On compounds other than oxides and halides in our tests, it missed measured formation enthalpies by 0.06 eV per atom and volumes by 1.6% on average. Its competing phases and elements may have used any of our builds. Put on one zero, their energies agreed within 0.13 meV per atom in nine of ten, but about one magnetic run in fifty ended in another state."}, "notes": ["A learned potential took the relaxation's first steps, and DFT finished it. No distortion of lower symmetry was looked for, except any that an order of spins or orbitals brings, so the crystal may be unstable against one.", "The values with spin–orbit coupling rest on a further run, with no atom moved. All the others leave it out. In our tests on four compounds of Pb, formation energies lay 0.12 eV per atom below measured enthalpies on average without the coupling, and 0.03 below with it.", "The hull is built from a list of measured and predicted phases of these elements, in the same method. Most of those were relaxed by a learned potential and then loosely by DFT, which in a few left the potential's cell as it was.", "In our tests the cohesive energies of 22 transition metals missed by 0.4 eV per atom on average, and a compound carries its elements' errors in proportion.", "Without spin–orbit coupling, which lowers free atoms of Tl, Pb, Bi and Po, the cohesive energy is too high.", "The states at the Fermi level are averaged over about 0.1 eV.", "A label such as Au1 counts that element's sites, in the structure's order.", "The formation energy is relative to fcc Pd (ferromagnetic in r²SCAN, unlike the real metal; the moments lower that metal by about 10 meV per Pd atom), fcc Au and rhombohedral Bi.", "Our list of phases has no other structure of this formula, so none was compared."], "structure": {"cell": {"a": 6.766}, "sites": [["Pd", "4a", 0, 0, 0], ["Au", "4b", 0.5, 0.5, 0.5], ["Au", "4c", 0.25, 0.25, 0.25], ["Bi", "4d", 0.75, 0.75, 0.75]], "relaxed_in": "r²SCAN", "before_relaxation": {"source": "a calculated one from the Open Quantum Materials Database", "space_group": "F-43m", "cell": {"a": 6.814}, "sites": [["Pd", "4a", 0, 0, 0], ["Au", "4b", 0.5, 0.5, 0.5], ["Au", "4c", 0.25, 0.25, 0.25], ["Bi", "4d", 0.75, 0.75, 0.75]]}}, "values": {"formation_energy_eV_per_atom": -0.027, "energy_above_hull_meV_per_atom": 122, "cohesive_energy_eV_per_atom": 3.33, "band_gap_eV": 0.0, "states_at_fermi_level_per_eV_per_atom": 0.24, "unenhanced_sommerfeld_coefficient_mJ_per_K2_per_mol_of_atoms": 0.58, "density_g_per_cm3": 15.21, "volume_Å3_per_atom": 19.35, "magnetic_order": "none", "formation_energy_with_spin_orbit_eV_per_atom": 0.04, "band_gap_with_spin_orbit_eV": 0.0, "states_at_fermi_level_with_spin_orbit_per_eV_per_atom": 0.25, "dimensions_of_bonding": 3, "is_polar": false, "nearest_neighbours_Å": {"Au–Au": 2.93, "Pd–Au": 2.93, "Pd–Bi": 2.93}, "neighbours": {"Pd": "10 Au (4 at 2.93 and 6 at 3.38 Å) and 4 Bi at 2.93 Å", "Au1": "4 Au at 2.93 Å, 4 Bi at 2.93 Å and 6 Pd at 3.38 Å", "Au2": "4 Pd at 2.93 Å, 4 Au at 2.93 Å and 6 Bi at 3.38 Å", "Bi": "4 Pd at 2.93 Å and 10 Au (4 at 2.93 and 6 at 3.38 Å)"}, "lowest_mixture_of_other_formulas": [{"formula": "PdBi", "space_group": "P6_3/mmc", "share_of_atoms": 0.5, "formation_energy_eV_per_atom": -0.298, "structure_is_from": "the Materials Project"}, {"formula": "Au", "share_of_atoms": 0.5}], "energy_above_that_mixture_meV_per_atom": 122}, "notes_on_the_results": {"notes": ["No lower state came from starting with parallel spins."]}, "run_times": {"relaxation_and_ground_state": ["The learned potential PET-MAD, first guess at the structure, which DFT may not use (4 atoms): 13 s on 4 vCPUs (AMD EPYC).", "r²SCAN single point, 4 runs (4 atoms): from 8 s (432 k-points, light settings) to 14 s (432 k-points, spin-polarised, light settings) on 4 vCPUs (Intel Xeon), summing to 45 s.", "r²SCAN relaxation, 2 runs (4 atoms, 4 steps): 15 s (8×8×8 k-mesh) and 35 s (14×14×14 k-mesh) on 4 vCPUs (Intel Xeon).", "r²SCAN single point with band energies (4 atoms, 8×8×8 k-mesh, bands at 108 k-points): 17 s on 4 vCPUs (Intel Xeon).", "r²SCAN single point with density of states (4 atoms, 12×12×12 k-mesh): 23 s on 4 vCPUs (Intel Xeon).", "r²SCAN+SOC single point with density of states (4 atoms, 12×12×12 k-mesh): 12 s on 16 vCPUs (Intel Xeon).", "Together these used 13 vCPU-minutes."]}}